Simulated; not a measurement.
{"formula": "Cs3Au2F", "space_group": "Cmcm", "property": "Bader charges", "method": {"name": "r²SCAN, with Bader's analysis of the density", "program": "our DFT code", "known_error": "In our tests on over 100 crystals, our DFT code's and VASP's mean charges of an element differed by 0.01 e in the median, and by about 0.3 e at most, in perchlorates, where our DFT code's match a calculation with all the electrons."}, "notes": ["A Bader charge is not an oxidation state: in a salt it's usually smaller, and in an alloy it also counts how the atoms share the space.", "Our own script averages the atoms' charges, and gives any maximum of the density on a bond between two like atoms of a non-metal or metalloid to those atoms.", "The values leave out spin–orbit coupling.", "The remaining notes are on the crystal's structure and ground state.", "In an intermetallic compound, boride, carbide or silicide of a transition metal, the gap in r²SCAN can be too wide as well as too narrow."], "structure": {"cell": {"a": 4.61, "b": 25.215, "c": 8.223}, "sites": [["Cs", "4c", 0, 0.2189, 0.25], ["Cs", "8f", 0, 0.4169, 0.0056], ["Au", "4c", 0, 0.0023, 0.25], ["Au", "4c", 0, 0.8336, 0.25], ["F", "4c", 0, 0.6561, 0.25]], "relaxed_in": "r²SCAN", "starting_structure": "a calculated one from the Alexandria database"}, "values": {"mean_charges_e": {"Cs": 0.82, "Au": -0.78, "F": -0.88}, "mean_basin_volumes_Å3": {"Cs": 38.9, "Au": 47.9, "F": 19.8}}, "ground_state": {"method": "r²SCAN", "program": "our DFT code", "energy_above_hull_meV_per_atom": 50, "magnetic_order": "none"}, "notes_on_the_results": {"notes": ["The basins leave out 3% of the cell, where the density is under 0.001 electrons per bohr³."]}, "run_times": {"this_property": ["Our DFT code, r²SCAN single point with Bader charges (12 atoms, 135 k-points): 47 s on 4 vCPUs (Intel Xeon)."]}}